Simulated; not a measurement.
{"formula": "Ti2MnIr2ZnAl2", "space_group": "P-4m2", "property": "orbital make-up of the electronic states", "method": {"name": "r²SCAN, with Löwdin's projections of the states", "program": "our DFT code", "known_error": "In our tests on 61 crystals, our DFT code and VASP agreed within 0.05 eV on a centre and 1 point on a share nine times in ten, but another choice of orbitals often changes a share by 10 to 60% of itself, and typically moves a centre by 0.1 eV, or by 0.3 for an early metal's d and 0.7 for a metal's p."}, "notes": ["Our DFT code projects the states on free atoms' orbitals, made orthogonal by Löwdin's method, and our own script averages over energy, so counts and shares are approximate.", "A shell's centre is the mean energy of the middle 80% of its filled states, over all its element's atoms, and its marks are the means around their 10% and 90% points. Its count includes its share of the bonds, so a formally empty shell has one too.", "In our tests against measurement (in arXiv:1505.05245 and arXiv:2007.11150), r²SCAN put the d states of Zn and Cd 1.6 to 3.2 eV too high.", "Energies are from the Fermi level, and states are counted down to −12 eV, or −17 for Ti 3d, Zn 3d and Al 3p. A shell may have gaps between its marks, so its centre is a mean and needn't be a level. Weight in a distant band can pull a mark far out, and the centre too.", "Densities of states are of both spins, and are converged to about 5%, except beside narrow peaks and in dips. Those at the Fermi level are averaged over about 0.1 eV, so beside a steep edge they take in its tail.", "The rest of the states lies in shells that aren't named, such as most elements' outer s, or in no orbital, as between the atoms. Most metals' empty p shells aren't projected on, so their neighbours' counts and shares take in part of that weight.", "These states are calculated without spin–orbit coupling, which would split Ir 5d."], "structure": {"cell": {"a": 4.254, "c": 6.11}, "sites": [["Ti", "2g", 0, 0.5, 0.2379], ["Mn", "1a", 0, 0, 0], ["Ir", "1b", 0.5, 0.5, 0], ["Ir", "1d", 0, 0, 0.5], ["Zn", "1c", 0.5, 0.5, 0.5], ["Al", "2g", 0, 0.5, 0.7575]], "relaxed_in": "r²SCAN", "starting_structure": "a calculated one from the Open Quantum Materials Database"}, "values": {"filled_shells": {"Ti 3d": {"electrons_per_atom": 2.9, "centre_eV": -2.54, "lower_mark_eV": -5.5, "upper_mark_eV": -0.8}, "Mn 3d": {"electrons_per_atom": 6.1, "centre_eV": -1.28, "lower_mark_eV": -3.5, "upper_mark_eV": -0.5}, "Ir 5d": {"electrons_per_atom": 8.1, "centre_eV": -3.6, "lower_mark_eV": -5.3, "upper_mark_eV": -1.8}, "Zn 3d": {"electrons_per_atom": 9.9, "centre_eV": -8.03, "lower_mark_eV": -8.3, "upper_mark_eV": -7.5}, "Al 3p": {"electrons_per_atom": 2.6, "centre_eV": -3.84, "lower_mark_eV": -7.1, "upper_mark_eV": -1.1}}, "states_at_the_fermi_level_per_eV_per_atom": 0.31, "mean_states_per_eV_per_atom_in_ranges_from_the_fermi_level": {"−1.5 to 0 eV": 0.77, "−0.3 to 0 eV": 0.31, "0 to 0.3 eV": 0.3, "0 to 1.5 eV": 0.56}, "shares_at_the_fermi_level_percent": {"Mn 3d": 31, "Ti 3d": 30, "Ir 5d": 15, "Al 3p": 11, "Zn 3d": 1, "the rest": 13}, "states_at_the_fermi_level_per_eV_per_atom_of_its_element": {"Ti 3d": 0.37, "Mn 3d": 0.78, "Ir 5d": 0.19, "Zn 3d": 0.018, "Al 3p": 0.13}}, "ground_state": {"method": "r²SCAN", "program": "our DFT code", "energy_above_hull_meV_per_atom": 5, "magnetic_order": "none"}, "notes_on_the_results": {"notes": ["Within 1.5 eV of the Fermi level the density of states, per eV and atom and averaged over about 0.1 eV, is highest (1.58) at +1.40 eV. Within 1.5 eV of the Fermi level it is lowest (0.071) at +0.55 eV."]}, "run_times": {"this_property": ["Our DFT code, r²SCAN single point with density of states (8 atoms, 384 k-points, 2,816-point k-mesh for the density of states): 21 s on 16 vCPUs (AMD EPYC)."]}}